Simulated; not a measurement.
{"formula": "C12H16O6", "space_group": "P-1", "property": "effective masses", "method": {"name": "r²SCAN+rVV10 without spin–orbit coupling or phonons, as the bare bands' conductivity masses, averaged over each edge's carriers at 300 K", "program": "The DFT code and BoltzTraP2 26.3.1"}, "notes": ["A carrier's mass is the harmonic mean over directions.", "The distance to the next band is the least at one k-point, among the states within 0.1 eV of the edge.", "A density-of-states mass gives the effective density of states at 300 K, and can lie under the conductivity mass where a band isn't parabolic.", "Values are capped at 50 mₑ. A heavier mass is only rough, and the interpolation's noise can make it far too light.", "Coordinates of k are in the reciprocal axes of the conventional cell.", "The remaining notes are on the crystal's structure and ground state.", "In a crystal of molecules, the gap in r²SCAN+rVV10 was typically 35 to 45% narrower than by G₀W₀ in our tests."], "caution": "Some of these results are doubtful; see the notes after them.", "structure": {"cell": {"a": 6.75, "b": 9.322, "c": 10.108, "alpha": 103.07, "beta": 90.14, "gamma": 106.05}, "sites": [["C", "2i", -0.0019, 0.4434, 0.2949], ["C", "2i", 0.1976, 0.279, 0.9953], ["C", "2i", 0.2054, 0.019, 0.5982], ["C", "2i", 0.2747, 0.6664, 0.3027], ["C", "2i", 0.3622, 0.2634, 0.899], ["C", "2i", 0.3816, 0.3534, 0.7907], ["C", "2i", 0.3841, 0.1035, 0.8304], ["C", "2i", 0.4122, 0.0998, 0.6791], ["C", "2i", 0.4278, 0.2954, 0.5384], ["C", "2i", 0.4212, 0.8483, 0.0772], ["C", "2i", 0.485, 0.247, 0.3056], ["C", "2i", 0.49, 0.2728, 0.6756], ["H", "2i", 0.0142, 0.6679, 0.6839], ["H", "2i", 0.0677, 0.5702, 0.8075], ["H", "2i", 0.0781, 0.49, 0.6304], ["H", "2i", 0.0469, 0.2371, 0.9389], ["H", "2i", 0.0886, 0.0767, 0.6349], ["H", "2i", 0.1513, 0.9001, 0.6067], ["H", "2i", 0.1962, 0.2119, 0.0711], ["H", "2i", 0.2171, 0.0155, 0.49], ["H", "2i", 0.2216, 0.3994, 0.0468], ["H", "2i", 0.2262, 0.3433, 0.7513], ["H", "2i", 0.2688, 0.0034, 0.8485], ["H", "2i", 0.3388, 0.159, 0.2707], ["H", "2i", 0.3935, 0.7797, 0.7571], ["H", "2i", 0.4597, 0.475, 0.8301], ["H", "2i", 0.4692, 0.3594, 0.3035], ["H", "2i", 0.4716, 0.9571, 0.3597], ["O", "2i", 0.1575, 0.7397, 0.2879], ["O", "2i", 0.2169, 0.518, 0.3046], ["O", "2i", 0.287, 0.345, 0.5165], ["O", "2i", 0.2931, 0.9051, 0.0482], ["O", "2i", 0.4306, 0.7027, 0.0231], ["O", "2i", 0.4551, 0.7549, 0.5578]], "relaxed_in": "r²SCAN+rVV10", "starting_structure": "a measured one from the Crystallography Open Database"}, "values": {"electron_mass_mₑ": 11, "electron_masses_by_direction_mₑ": {"at 7° from a": 5.3, "at 24° from [11−1]": 16, "at 19° from the normal to the ab plane": 36}, "electron_density_of_states_mass_mₑ": 9.0, "effective_density_of_conduction_states_at_300_K_per_cm3": 6.8e+20, "conduction_bottom_at": "near k = (0.5, −0.42, 0.25)", "distance_to_the_next_conduction_band_eV": 0.01, "hole_mass_mₑ": 6.1, "hole_masses_by_direction_mₑ": {"along a": 2.2, "at 20° from [01−1]": 43, "at 16° from [011]": "over 50"}, "hole_density_of_states_mass_mₑ": 8.3, "effective_density_of_valence_states_at_300_K_per_cm3": 6e+20, "valence_top_at": "zone-boundary point k = (0.5, −0.5, 0.5)", "distance_to_the_next_valence_band_eV": 0.01}, "ground_state": {"method": "r²SCAN+rVV10", "program": "dft", "energy_above_hull_meV_per_atom": 197, "magnetic_order": "none"}, "notes_on_the_results": {"notes": ["The valence band comes within 0.02 eV of its top at a point near k = (0.5, −0.42, 0.25) too.", "Holes, whose edge lies at the zone-boundary point k = (0.5, −0.5, 0.5): 2.17 mₑ along a, 43.1 at 20° from [01−1] and 150 at 16° from [011], with a harmonic mean of 6.10. Their band comes within 0.02 eV of that edge at a point near k = (0.5, −0.42, 0.25), where the gap counts as direct. Their density-of-states mass, with all bands and valleys, is 8.26 mₑ. At the edge's own wavevector, the next band lies 0.09 eV lower. Among the states within 0.1 eV of the edge, that vertical distance falls to about 0.01 eV.", "HSE06 puts the conduction bottom at zone-boundary point k = (0.5, −0.5, 0.5), so the electrons' masses may differ from these.", "The remaining notes are on the crystal's structure and ground state.", "Its volume ends 6% smaller than in the measured structure from which it began. The calculation leaves out thermal and zero-point expansion.", "Another structure of this formula, a measured one (COD 2015669) in space group P2_1/c, made of separate C₆H₈O₃ molecules, lies 47 meV per atom below the crystal."], "on_the_method": {"known_error": "We have no test on crystals of molecules or on bands as narrow as its electrons' and holes', whose masses depend strongly on the functional, and whose real carriers often hop as small polarons."}}, "run_times": {"this_property": ["r²SCAN+rVV10 single point with band energies, 5 runs (68 atoms, 16 k-points): from 7 s (bands at 1 k-point) to 86 s (bands at 320 k-points) on 16 vCPUs, summing to 4.2 min.", "BoltzTraP2, band interpolation and Boltzmann transport (68 atoms, 9 bands, 289 irreducible k-points): 3 s on 4 vCPUs (Intel Xeon).", "Together these used 67 vCPU-minutes."]}}